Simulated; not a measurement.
{"formula": "Bi2NiGaO6", "space_group": "R3", "property": "infrared spectrum", "method": {"name": "r²SCAN+U (U = 2.4 eV on Ni), from the harmonic vibrations at Γ and the Born charges, with those charges from Berry phases, and with the electronic permittivity in HSE06", "program": "dft", "known_error": "In our tests of r²SCAN on 200 measured infrared and Raman lines of 41 crystals, half of the frequencies were within 1.6% and nine in ten within 7%, soft ones worst, but no intensity was compared with a measurement; none of those tests was on a magnet."}, "notes": ["In our tests HSE06's electronic permittivity was 5% below the measured one in MnO, and 7 to 25% below PBEsol+U's in four oxides.", "By symmetry, the optical modes are 9A + 9E, seen in both Raman and infrared spectra.", "Only a few kinds of bond are examined in naming a mode's motion, so it may also stretch others.", "The magnetic order has less symmetry than the atoms, and the modes are averaged over its domains, so any splitting that it causes is left out.", "The lines are at their harmonic, transverse frequencies. Stability away from Γ wasn't calculated. Intensities are areas, averaged over directions and for a mole of the formula as it's written. A relative one has the largest as 100. Brackets give the direction of the field that is absorbed. Only the main shares of the kinetic energy are given.", "r²SCAN can greatly overstate the polar distortion of a salt of Pb or Bi, and the frequencies and the static permittivity may then be well off.", "The values leave out spin–orbit coupling.", "The remaining notes are on the crystal's structure and ground state.", "In our tests on oxides of divalent Mn or Ni, the gap in r²SCAN with a U was mostly too narrow, by up to 1.8 eV.", "r²SCAN+U can choose the wrong magnetic order, or give one to a crystal that really has none."], "caution": "The crystal's structure or ground state is in some doubt; see the notes after the results.", "values": {"infrared_active_lines": 18, "strongest_line_cm-1": 297, "its_intensity_km_per_mol": 2744, "total_intensity_km_per_mol": 8852, "highest_polar_longitudinal_frequency_cm-1": 623, "lines": [{"frequency_cm-1": 100, "symmetry": "E (⊥ c)", "relative_intensity": 17, "raman_active": true, "kinetic_energy": "Bi 85%"}, {"frequency_cm-1": 115, "symmetry": "A (∥ c)", "relative_intensity": 0, "raman_active": true, "kinetic_energy": "Bi 87%"}, {"frequency_cm-1": 161, "symmetry": "A (∥ c)", "relative_intensity": 11, "raman_active": true, "kinetic_energy": "Ga 35%, Bi 33%, O 17%"}, {"frequency_cm-1": 165, "symmetry": "E (⊥ c)", "relative_intensity": 26, "raman_active": true, "kinetic_energy": "Bi 41%, Ni 28%, O 16%"}, {"frequency_cm-1": 232, "symmetry": "E (⊥ c)", "relative_intensity": 2, "raman_active": true, "kinetic_energy": "Ga 42%, Ni 32%, O 20%"}, {"frequency_cm-1": 255, "symmetry": "A (∥ c)", "relative_intensity": 0, "raman_active": true, "kinetic_energy": "Ni 58%, Ga 28%"}, {"frequency_cm-1": 271, "symmetry": "E (⊥ c)", "relative_intensity": 50, "raman_active": true, "kinetic_energy": "O 83%"}, {"frequency_cm-1": 277, "symmetry": "A (∥ c)", "relative_intensity": 50, "raman_active": true, "kinetic_energy": "O 84%"}, {"frequency_cm-1": 296, "symmetry": "A (∥ c)", "relative_intensity": 11, "raman_active": true, "kinetic_energy": "O 93%"}, {"frequency_cm-1": 297, "symmetry": "E (⊥ c)", "relative_intensity": 100, "raman_active": true, "kinetic_energy": "O 75%, Ni 21%"}, {"frequency_cm-1": 340, "symmetry": "E (⊥ c)", "relative_intensity": 4, "raman_active": true, "kinetic_energy": "O 98%"}, {"frequency_cm-1": 340, "symmetry": "A (∥ c)", "relative_intensity": 19, "raman_active": true, "kinetic_energy": "O 90%"}, {"frequency_cm-1": 375, "symmetry": "E (⊥ c)", "relative_intensity": 13, "raman_active": true, "kinetic_energy": "O 90%"}, {"frequency_cm-1": 417, "symmetry": "E (⊥ c)", "relative_intensity": 3, "raman_active": true, "kinetic_energy": "O 98%"}, {"frequency_cm-1": 474, "symmetry": "A (∥ c)", "relative_intensity": 0, "raman_active": true, "kinetic_energy": "O 99%"}, {"frequency_cm-1": 498, "symmetry": "A (∥ c)", "relative_intensity": 0, "raman_active": true, "kinetic_energy": "O 99%"}, {"frequency_cm-1": 521, "symmetry": "E (⊥ c)", "relative_intensity": 14, "raman_active": true, "kinetic_energy": "O 96%", "motion": "stretches Ga–O and Ni–O"}, {"frequency_cm-1": 619, "symmetry": "A (∥ c)", "relative_intensity": 1, "raman_active": true, "kinetic_energy": "O 99%", "motion": "stretches Ga–O and Ni–O"}]}, "structure": {"cell": {"a": 5.507, "c": 13.96}, "sites": [["Bi", "3a", 0, 0, 0], ["Bi", "3a", 0, 0, 0.4935], ["Ni", "3a", 0, 0, 0.216], ["Ga", "3a", 0, 0, 0.7169], ["O", "9b", 0.0813, 0.7203, 0.2852], ["O", "9b", 0.0963, 0.3469, 0.7818]], "relaxed_in": "r²SCAN+U (U = 2.4 eV on Ni)", "starting_structure": "a calculated one from the Alexandria database"}, "ground_state": {"method": "r²SCAN+U", "program": "dft", "energy_above_hull_meV_per_atom": 91, "magnetic_order": "antiferromagnetic", "kind_of_order_is_decided_in_this_method": false}, "notes_on_the_results": {"notes": ["The Born charges, as means over directions and each element's atoms, are 4.87 for Bi, 2.10 for Ni, 3.26 for Ga and −2.52 for O. A line's dipole needn't follow from the mean Born charges, since their principal values run from −3.33 to −1.66 for O.", "The remaining notes are on the crystal's structure and ground state.", "The magnetic order is undecided, since the states that were compared may fill their orbitals differently."]}, "run_times": {"this_property": ["r²SCAN+U finite-difference Γ-point phonons with their ground state (20 atoms, 168 k-points, spin-polarised): 25 min on 16 vCPUs (AMD EPYC).", "r²SCAN+U single point with Berry-phase polarisation, 61 runs (20 atoms, 196 k-points, spin-polarised): 30 to 75 s each on 16 vCPUs (AMD EPYC), summing to 46 min.", "HSE06 single point (20 atoms, 32 k-points, spin-polarised): 4.8 min on 16 vCPUs (AMD EPYC).", "HSE06 DFPT permittivity and Born charges with their ground state (20 atoms, 32 k-points, further k-points of its own for the field's response, spin-polarised): 23 min on 32 vCPUs (Intel Xeon).", "Together these used 33 vCPU-hours."]}}